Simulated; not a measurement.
{"material": "β-Al₀.₅Ga₁.₅O₃/β-Al₀.₅In₀.₂₅Ga₁.₂₅O₃ on β-Al₀.₅Ga₁.₅O₃(001)", "family": "junctions of β-Ga₂O₃'s alloys", "design": {"substrate": "beta-Al0.5Ga1.5O3", "face": "001", "first": "beta-Al0.5Ga1.5O3", "second": "beta-Al0.5In0.25Ga1.25O3"}, "junction": "β-Al₀.₅Ga₁.₅O₃/β-Al₀.₅In₀.₂₅Ga₁.₂₅O₃ on β-Al₀.₅Ga₁.₅O₃(001)", "structure": "β-gallia", "substrate": "β-Al₀.₅Ga₁.₅O₃", "face": "(001)", "method": {"program": "dft", "version": "0.2.0 for most permittivities and relaxations of superlattices", "settings": "PAW at 520 eV. Each layer is relaxed in r²SCAN as a strained bulk crystal. Its band edges are those of a dielectric-dependent hybrid, which is PBE0 with its share of exact exchange set once to the inverse of the layer's electronic permittivity in r²SCAN. r²SCAN adds the shifts from a finer k-mesh and from spin–orbit coupling. The potentials at the atoms of an r²SCAN superlattice line up the two layers, whose middles are held while the interfaces relax, and the barriers are the mean of its two interfaces'."}, "check_against_measurements": {"summary": "The barrier for electrons was compared with 10 measured junctions of β-(Al,Ga)₂O₃ on β-Ga₂O₃ (Bhuiyan et al., 2020, 2021 and 2023; Wakabayashi et al., 2018), each a valence offset from photoemission plus measured gaps, with up to 52% Al, which was rounded to eighths. Its mean error was 0.07 eV in a value and 0.12 eV in a change between two junctions, but nine of the ten come from one laboratory and are uncertain by 0.15 to 0.2 eV, and four are on (100), which isn't offered here since its calculated value depends by up to 0.2 eV on where the alloy's cell is cut. The barrier for holes, on which the type of alignment rests, failed its check, and the face's effect, alloys with In or more Al, other substrates and the gaps are unchecked.", "properties": {"barrier for electrons": {"bar": "met", "least_change_taken_as_resolved": "0.2 eV"}}, "failed": {"barrier for holes": "an error in a change of 0.133 eV, against a bar of 0.06 and 0.125 for predicting no change"}}, "warnings": "An alloy is one small ordered cell, the interfaces are undoped, and the atoms don't vibrate. Whether a layer could be grown, or would relax its strain, separate or take another structure, is untested.", "definitions": "The barrier for electrons is the second layer's conduction edge less the first's, and that for holes is the first's valence edge less the second's. Of the four methods, the last is the result, and the only one that the check against measurements speaks of. The substrate only sets the lattice in the plane. Strain is positive under tension, against a lattice that in an alloy is interpolated linearly between calculated ones.", "barriers_from_the_first_layer_into_the_second_eV": {"r²SCAN": {"electrons": -0.203, "holes": -0.038}, "HSE06": {"electrons": -0.224, "holes": -0.045}, "dielectric-dependent hybrid": {"electrons": -0.239, "holes": -0.067}, "that hybrid with spin–orbit coupling": {"electrons": -0.239, "holes": -0.067}}, "calculated_alignment": "between straddling and staggered, as one barrier is under 0.1 eV", "layers": [{"material": "β-Al₀.₅Ga₁.₅O₃", "is_an_ordered_model_of_an_alloy": true, "strains_along_the_cell_vectors_in_the_plane_percent": [0.0, 0.0], "principal_strains_in_the_plane_percent": [0.0, 0.0], "strain_along_the_growth_percent": -0.04, "mean_bonds_A": {"Al–O": 1.941, "Ga–O": 1.989, "Ga–O in tetrahedra": 1.843}, "electronic_permittivity_r2scan": 3.56, "share_of_exact_exchange": 0.281, "orbitals_of_the_edges_r2scan": {"valence": {"O 2p": 0.984, "Ga 3d": 0.011}, "conduction": {"O 2s": 0.307, "O 2p": 0.046, "Al 3s": 0.075, "Ga 4s": 0.56, "Ga 4p": 0.012}}, "gap_eV": {"r²SCAN": 3.371, "HSE06": 4.501, "dielectric-dependent hybrid": 5.546, "that hybrid with spin–orbit coupling": 5.547}, "structure_before_relaxing_A": {"symbols": ["O", "O", "O", "O", "O", "O", "O", "O", "O", "O", "O", "O", "Al", "Ga", "Al", "Ga", "Ga", "Ga", "Ga", "Ga"], "cell": [[12.142, 0.0, 0.0], [0.0, 3.007, 0.0], [-1.381025, 0.0, 5.593022]], "positions": [[1.851517, 0.0, 0.615232], [7.922517, 1.5035, 0.615232], [5.667508, 0.0, 1.437407], [11.738508, 1.5035, 1.437407], [9.437926, 0.0, 2.44415], [3.366926, 1.5035, 2.44415], [1.323049, 0.0, 3.148871], [7.394049, 1.5035, 3.148871], [5.093466, 0.0, 4.155615], [-0.977534, 1.5035, 4.155615], [8.909457, 0.0, 4.977789], [2.838457, 1.5035, 4.977789], [7.580078, 0.0, 1.756209], [1.509078, 1.5035, 1.756209], [3.180897, 0.0, 3.836813], [9.251897, 1.5035, 3.836813], [10.76611, 0.0, 1.146569], [4.69511, 1.5035, 1.146569], [-0.005135, 0.0, 4.446452], [6.065865, 1.5035, 4.446452]]}, "structure_after_relaxing_A": {"symbols": ["O", "O", "O", "O", "O", "O", "O", "O", "O", "O", "O", "O", "Al", "Ga", "Al", "Ga", "Ga", "Ga", "Ga", "Ga"], "cell": [[12.142, 0.0, 0.0], [0.0, 3.007, 0.0], [-1.398956, 0.0, 5.590977]], "positions": [[1.877135, 0.0, 0.618716], [7.864359, 1.5035, 0.645407], [5.711244, -0.0, 1.439078], [11.747509, 1.5035, 1.44477], [9.363548, 0.0, 2.403462], [3.390356, 1.5035, 2.484016], [1.379497, -0.0, 3.187515], [7.352688, 1.5035, 3.106961], [5.0318, 0.0, 4.151899], [-1.004464, 1.5035, 4.146208], [8.865909, -0.0, 4.972262], [2.878685, 1.5035, 4.94557], [7.536525, -0.0, 1.753501], [1.518086, 1.5035, 1.78047], [3.20652, 0.0, 3.837476], [9.224958, 1.5035, 3.810507], [10.737857, 0.0, 1.147074], [4.699772, 1.5035, 1.14132], [0.005188, -0.0, 4.443904], [6.043272, 1.5035, 4.449657]]}}, {"material": "β-Al₀.₅In₀.₂₅Ga₁.₂₅O₃", "is_an_ordered_model_of_an_alloy": true, "strains_along_the_cell_vectors_in_the_plane_percent": [-1.48, -1.54], "principal_strains_in_the_plane_percent": [-1.54, -1.48], "strain_along_the_growth_percent": 1.18, "mean_bonds_A": {"In–O": 2.126, "Al–O": 1.944, "Ga–O": 1.985, "Ga–O in tetrahedra": 1.84}, "electronic_permittivity_r2scan": 3.59, "share_of_exact_exchange": 0.278, "orbitals_of_the_edges_r2scan": {"valence": {"O 2p": 0.981, "Ga 3d": 0.009}, "conduction": {"O 2s": 0.296, "O 2p": 0.067, "In 5s": 0.139, "Al 3s": 0.074, "Ga 4s": 0.407, "Ga 4p": 0.011}}, "gap_eV": {"r²SCAN": 3.129, "HSE06": 4.232, "dielectric-dependent hybrid": 5.24, "that hybrid with spin–orbit coupling": 5.241}, "structure_before_relaxing_A": {"symbols": ["O", "O", "O", "O", "O", "O", "O", "O", "O", "O", "O", "O", "In", "Al", "Ga", "Al", "Ga", "Ga", "Ga", "Ga"], "cell": [[12.142, 0.0, 0.0], [0.0, 3.007, 0.0], [-1.358128, 0.0, 5.707893]], "positions": [[1.854036, 0.0, 0.627868], [7.925036, 1.5035, 0.627868], [5.673393, 0.0, 1.466928], [11.744393, 1.5035, 1.466928], [9.447932, 0.0, 2.494349], [3.376932, 1.5035, 2.494349], [1.33594, 0.0, 3.213544], [7.40694, 1.5035, 3.213544], [5.110479, 0.0, 4.240964], [-0.960521, 1.5035, 4.240964], [8.929836, 0.0, 5.080025], [2.858836, 1.5035, 5.080025], [7.587268, 0.0, 1.792278], [1.516268, 1.5035, 1.792278], [3.196604, 0.0, 3.915615], [9.267604, 1.5035, 3.915615], [10.770804, 0.0, 1.170118], [4.699804, 1.5035, 1.170118], [0.013069, 0.0, 4.537775], [6.084069, 1.5035, 4.537775]]}, "structure_after_relaxing_A": {"symbols": ["O", "O", "O", "O", "O", "O", "O", "O", "O", "O", "O", "O", "In", "Al", "Ga", "Al", "Ga", "Ga", "Ga", "Ga"], "cell": [[12.142, 0.0, 0.0], [0.0, 3.007, 0.0], [-1.354238, 0.0, 5.722958]], "positions": [[1.844298, -0.0, 0.686565], [8.043762, 1.5035, 0.500243], [5.506843, 0.0, 1.364925], [11.814829, 1.5035, 1.481951], [9.598016, -0.0, 2.636635], [3.27233, 1.5035, 2.456215], [1.28529, 0.0, 3.163143], [7.513602, 1.5035, 3.392288], [5.066543, 0.0, 4.185103], [-0.928809, 1.5035, 4.313452], [9.084016, 0.0, 5.11512], [2.762469, 1.5035, 5.007783], [7.565455, -0.0, 1.846213], [1.463602, 1.5035, 1.817337], [3.152154, 0.0, 3.843001], [9.392217, 1.5035, 4.010981], [10.808157, -0.0, 1.198875], [4.503332, 1.5035, 1.069958], [0.068639, -0.0, 4.605107], [6.06087, 1.5035, 4.534687]]}}], "superlattice": {"thicknesses_A": {"β-Al₀.₅Ga₁.₅O₃": 14.0, "β-Al₀.₅In₀.₂₅Ga₁.₂₅O₃": 14.3}, "atoms_held": [1, 4, 7, 10, 13, 16, 19, 21, 23, 25, 26, 28, 31, 34, 37, 39, 41, 44, 46, 48, 51, 53, 54, 56, 58, 60, 63, 66, 69, 72, 75, 78, 80, 82, 85, 88, 91, 93, 95, 98], "structure_before_relaxing_A": {"symbols": ["O", "O", "O", "O", "O", "O", "O", "O", "O", "O", "O", "O", "O", "O", "O", "O", "O", "O", "O", "O", "O", "O", "O", "O", "O", "O", "O", "O", "O", "O", "Al", "Al", "Al", "Ga", "Ga", "Ga", "Al", "Al", "Ga", "Ga", "Ga", "Ga", "Ga", "Ga", "Ga", "Ga", "Ga", "Ga", "Ga", "Ga", "O", "O", "O", "O", "O", "O", "O", "O", "O", "O", "O", "O", "O", "O", "O", "O", "O", "O", "O", "O", "O", "O", "O", "O", "O", "O", "O", "O", "O", "O", "In", "In", "Al", "Al", "Ga", "Ga", "Ga", "Al", "Al", "Al", "Ga", "Ga", "Ga", "Ga", "Ga", "Ga", "Ga", "Ga", "Ga", "Ga"], "cell": [[12.142, 0.0, 0.0], [0.0, 3.007, 0.0], [5.259015, 0.0, 28.284838]], "positions": [[1.877135, 0.0, 0.618716], [12.620179, 0.0, 6.209693], [11.221223, 0.0, 11.80067], [7.864359, 1.5035, 0.645407], [6.465403, 1.5035, 6.236384], [5.066447, 1.5035, 11.827361], [5.711244, 0.0, 1.439078], [4.312288, 0.0, 7.030055], [2.913332, 0.0, 12.621032], [11.747509, 1.5035, 1.44477], [10.348553, 1.5035, 7.035747], [8.949597, 1.5035, 12.626724], [9.363548, 0.0, 2.403462], [7.964592, 0.0, 7.994439], [6.565636, 0.0, 13.585416], [3.390356, 1.5035, 2.484016], [1.9914, 1.5035, 8.074993], [12.734444, 1.5035, 13.66597], [1.379497, 0.0, 3.187515], [12.122541, 0.0, 8.778492], [7.352688, 1.5035, 3.106961], [5.953732, 1.5035, 8.697938], [5.0318, 0.0, 4.151899], [3.632844, 0.0, 9.742876], [11.137536, 1.5035, 4.146208], [9.73858, 1.5035, 9.737185], [8.865909, 0.0, 4.972262], [7.466953, 0.0, 10.563239], [2.878685, 1.5035, 4.94557], [13.621729, 1.5035, 10.536547], [7.536525, 0.0, 1.753501], [6.137569, 0.0, 7.344478], [4.738613, 0.0, 12.935455], [1.518086, 1.5035, 1.78047], [12.26113, 1.5035, 7.371447], [10.862174, 1.5035, 12.962424], [3.20652, 0.0, 3.837476], [1.807564, 0.0, 9.428453], [9.224958, 1.5035, 3.810507], [7.826002, 1.5035, 9.401484], [10.737857, 0.0, 1.147074], [9.338901, 0.0, 6.738051], [7.939945, 0.0, 12.329028], [4.699772, 1.5035, 1.14132], [3.300816, 1.5035, 6.732297], [14.04386, 1.5035, 12.323274], [12.147188, 0.0, 4.443904], [10.748232, 0.0, 10.034881], [6.043272, 1.5035, 4.449657], [4.644316, 1.5035, 10.040634], [9.811789, 0.0, 17.525486], [8.457551, 0.0, 23.248444], [3.869253, 1.5035, 17.339164], [14.657015, 1.5035, 23.062122], [13.474334, 0.0, 18.203846], [12.120096, 0.0, 23.926804], [7.64032, 1.5035, 18.320872], [6.286082, 1.5035, 24.04383], [5.423507, 0.0, 19.475556], [16.211269, 0.0, 25.198514], [11.239821, 1.5035, 19.295136], [9.885583, 1.5035, 25.018094], [10.607019, 0.0, 14.279106], [9.252781, 0.0, 20.002064], [7.898543, 0.0, 25.725022], [4.693331, 1.5035, 14.508251], [15.481093, 1.5035, 20.231209], [14.126855, 1.5035, 25.954167], [14.388272, 0.0, 15.301066], [13.034034, 0.0, 21.024024], [11.679796, 0.0, 26.746982], [8.39292, 1.5035, 15.429415], [7.038682, 1.5035, 21.152373], [5.684444, 1.5035, 26.875331], [6.263745, 0.0, 16.231083], [4.909507, 0.0, 21.954041], [15.697269, 0.0, 27.676999], [12.084198, 1.5035, 16.123746], [10.72996, 1.5035, 21.846704], [9.375722, 1.5035, 27.569662], [15.532946, 0.0, 18.685134], [14.178708, 0.0, 24.408092], [9.431093, 1.5035, 18.656258], [8.076855, 1.5035, 24.379216], [12.473883, 0.0, 14.958964], [11.119645, 0.0, 20.681922], [9.765407, 0.0, 26.40488], [6.571946, 1.5035, 15.126944], [5.217708, 1.5035, 20.849902], [16.00547, 1.5035, 26.57286], [6.633648, 0.0, 18.037796], [5.27941, 0.0, 23.760754], [12.470823, 1.5035, 17.908879], [11.116585, 1.5035, 23.631837], [9.390368, 0.0, 15.72107], [8.03613, 0.0, 21.444028], [6.681892, 0.0, 27.166986], [3.240599, 1.5035, 15.65065], [14.028361, 1.5035, 21.373608], [12.674123, 1.5035, 27.096566]]}, "structure_after_relaxing_A": {"symbols": ["O", "O", "O", "O", "O", "O", "O", "O", "O", "O", "O", "O", "O", "O", "O", "O", "O", "O", "O", "O", "O", "O", "O", "O", "O", "O", "O", "O", "O", "O", "Al", "Al", "Al", "Ga", "Ga", "Ga", "Al", "Al", "Ga", "Ga", "Ga", "Ga", "Ga", "Ga", "Ga", "Ga", "Ga", "Ga", "Ga", "Ga", "O", "O", "O", "O", "O", "O", "O", "O", "O", "O", "O", "O", "O", "O", "O", "O", "O", "O", "O", "O", "O", "O", "O", "O", "O", "O", "O", "O", "O", "O", "In", "In", "Al", "Al", "Ga", "Ga", "Ga", "Al", "Al", "Al", "Ga", "Ga", "Ga", "Ga", "Ga", "Ga", "Ga", "Ga", "Ga", "Ga"], "cell": [[12.142, 0.0, 0.0], [0.0, 3.007, 0.0], [5.259015, 0.0, 28.284838]], "positions": [[1.879106, 0.0, 0.5944], [12.620179, 0.0, 6.209693], [11.201534, 0.0, 11.803472], [7.86302, 1.5035, 0.662316], [6.465403, 1.5035, 6.236384], [5.108454, 1.5035, 11.854119], [5.712252, 0.0, 1.39643], [4.312288, 0.0, 7.030055], [2.965443, 0.0, 12.669127], [11.746844, 1.5035, 1.467844], [10.348553, 1.5035, 7.035747], [8.919608, 1.5035, 12.607635], [9.367206, 0.0, 2.396052], [7.964592, 0.0, 7.994439], [6.611214, 0.0, 13.68728], [3.388616, 1.5035, 2.476221], [1.9914, 1.5035, 8.074993], [12.734495, 1.5035, 13.615581], [1.380721, 0.0, 3.182441], [12.122541, 0.0, 8.778492], [7.34963, 1.5035, 3.105732], [5.953732, 1.5035, 8.697938], [5.033441, 0.0, 4.13522], [3.632844, 0.0, 9.742876], [11.136857, 1.5035, 4.155459], [9.73858, 1.5035, 9.737185], [8.865909, 0.0, 4.972262], [7.454825, 0.0, 10.566863], [2.878685, 1.5035, 4.94557], [13.643612, 1.5035, 10.546103], [7.536651, 0.0, 1.773618], [6.137569, 0.0, 7.344478], [4.812005, 0.0, 12.988332], [1.515035, 1.5035, 1.759707], [12.26113, 1.5035, 7.371447], [10.814287, 1.5035, 12.961908], [3.199115, 0.0, 3.835521], [1.807564, 0.0, 9.428453], [9.235241, 1.5035, 3.810172], [7.826002, 1.5035, 9.401484], [10.748545, 0.0, 1.128094], [9.338901, 0.0, 6.738051], [7.913083, 0.0, 12.348428], [4.686405, 1.5035, 1.133366], [3.300816, 1.5035, 6.732297], [14.092498, 1.5035, 12.324946], [12.147188, 0.0, 4.443904], [10.743408, 0.0, 10.040481], [6.043272, 1.5035, 4.449657], [4.65469, 1.5035, 10.060774], [9.78441, 0.0, 17.515483], [8.457551, 0.0, 23.248444], [3.912742, 1.5035, 17.337349], [14.657015, 1.5035, 23.062122], [13.474334, 0.0, 18.203846], [12.114773, 0.0, 23.91168], [7.64032, 1.5035, 18.320872], [6.292426, 1.5035, 24.065851], [5.423507, 0.0, 19.475556], [16.195284, 0.0, 25.179136], [11.239821, 1.5035, 19.295136], [9.898001, 1.5035, 25.035082], [10.637315, 0.0, 14.34757], [9.252781, 0.0, 20.002064], [7.926885, 0.0, 25.739636], [4.669865, 1.5035, 14.347962], [15.481093, 1.5035, 20.231209], [14.110609, 1.5035, 25.967522], [14.429371, 0.0, 15.387054], [13.034034, 0.0, 21.024024], [11.731995, 0.0, 26.748192], [8.333945, 1.5035, 15.37679], [7.038682, 1.5035, 21.152373], [5.645172, 1.5035, 26.858276], [6.215594, 0.0, 16.20104], [4.909507, 0.0, 21.954041], [15.639938, 0.0, 27.627669], [12.098092, 1.5035, 16.13914], [10.72996, 1.5035, 21.846704], [9.481673, 1.5035, 27.631914], [15.532946, 0.0, 18.685134], [14.150769, 0.0, 24.409348], [9.431093, 1.5035, 18.656258], [8.09869, 1.5035, 24.38209], [12.536201, 0.0, 14.998659], [11.119645, 0.0, 20.681922], [9.808085, 0.0, 26.44841], [6.487382, 1.5035, 15.077146], [5.217708, 1.5035, 20.849902], [15.972539, 1.5035, 26.525553], [6.620602, 0.0, 18.018458], [5.27941, 0.0, 23.760754], [12.480883, 1.5035, 17.914026], [11.116585, 1.5035, 23.631837], [9.341898, 0.0, 15.719143], [8.03613, 0.0, 21.444028], [6.65391, 0.0, 27.102295], [3.312609, 1.5035, 15.619802], [14.028361, 1.5035, 21.373608], [12.695635, 1.5035, 27.180961]]}}, "run_times": ["r²SCAN relaxation of a strained layer in the DFT code, 2 runs (20 atoms): 17 to 58 s each on 16 vCPUs (AMD EPYC, Intel Xeon).", "r²SCAN bands and permittivity of a strained layer in the DFT code, 2 runs (20 atoms): 79 to 138 s each on 16 vCPUs (AMD EPYC).", "r²SCAN, HSE06, dielectric-dependent hybrid and spin–orbit levels of a strained layer in the DFT code, 2 runs (20 atoms): 54 to 73 s each on 16 vCPUs (AMD EPYC).", "r²SCAN relaxation of the superlattice (100 atoms): 124 s on 16 vCPUs (AMD EPYC)."]}